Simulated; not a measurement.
{"formula": "LaFeCoC2", "space_group": "I-4m2", "property": "plasma frequency and Fermi velocity", "method": {"name": "r²SCAN", "program": "The DFT code and BoltzTraP2 26.3.1", "known_error": "In our tests on 28 metals, its plasma frequencies missed the measured ones by 13% in the median and were mostly too high, most of all in the magnets Fe and FeSn, at 1.7 and 2.6 times the measured."}, "notes": ["BoltzTraP2 interpolated the bands from 338 irreducible k-points. The sums over the Fermi surface are at 300 K, without spin–orbit coupling. The plasma frequency is Drude's, unscreened. All electrons are taken to have one mean free path λ, which isn't calculated. Correlations that make electrons heavier are left out.", "The remaining notes are on the crystal's structure and ground state.", "r²SCAN puts the magnetic metals Cr, Fe and Co too low in energy beside many of their compounds, so one that has been made can seem unstable, most of all where that element is among its competing phases."], "structure": {"cell": {"a": 3.4, "c": 10.524}, "sites": [["La", "2a", 0, 0, 0], ["Fe", "2c", 0, 0.5, 0.25], ["Co", "2d", 0, 0.5, 0.75], ["C", "4e", 0, 0, 0.3362]], "relaxed_in": "r²SCAN", "starting_structure": "a calculated one from the Alexandria database"}, "values": {"plasma_frequency_eV": 3.82, "rms_fermi_velocity_1e5_m_per_s": 4.24, "resistivity_times_mean_free_path_1e-16_ohm_m2": 15.1, "lowest_plasma_frequency_eV": 3.69, "highest_plasma_frequency_eV": 4.06, "resistivity_times_mean_free_path_along_best_axis_1e-16_ohm_m2": 12.1, "resistivity_times_mean_free_path_along_worst_axis_1e-16_ohm_m2": 17.2}, "ground_state": {"method": "r²SCAN", "program": "dft", "energy_above_hull_meV_per_atom": 151, "magnetic_order": "none"}, "notes_on_the_results": {"notes": ["The plasma frequency is 3.69 eV in the ab plane and 4.06 along c, with a root mean square of 3.82. On their own k-mesh, these sums have 0.38 states per eV and atom at the Fermi level.", "The resistivity times λ is 17.2 × 10⁻¹⁶ Ω m² in the ab plane and 12.1 along c, with a harmonic mean of 15.1."]}, "run_times": {"this_property": ["r²SCAN single point with band energies, 3 runs (5 atoms, 800 k-points): from 10 s (bands at 117 k-points) to 18 s (bands at 320 k-points) on 4 vCPUs (AMD EPYC), summing to 43 s.", "BoltzTraP2, band interpolation and Boltzmann transport, 2 runs (5 atoms, 5 bands): 5 s (117 irreducible k-points) and 5 s (338 irreducible k-points) on 4 vCPUs (AMD EPYC).", "Together these used 3.5 vCPU-minutes."]}}